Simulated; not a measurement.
{"formula": "Cu3MoS4", "space_group": "P-43m", "property": "relaxed structure and formation energy", "method": {"name": "r²SCAN", "program": "dft", "known_error": "On compounds other than oxides and halides in our tests, it missed measured formation enthalpies by 0.06 eV per atom and volumes by 1.6% on average. Its competing phases and elements may have used one too. Put on one zero, their energies agreed within 0.13 meV per atom in nine of ten, but about one magnetic run in fifty ended in another state."}, "notes": ["A learned potential took the relaxation's first steps, and DFT finished it. No distortion of lower symmetry was looked for, except any that an order of spins or orbitals brings, so the crystal may be unstable against one.", "The hull is built from a list of measured and predicted phases of these elements, in the same method. Most of those were relaxed by a learned potential and then loosely by DFT, which in a few left the potential's cell as it was.", "In our tests the cohesive energies of 22 transition metals missed by 0.4 eV per atom on average, and a compound carries its elements' errors in proportion.", "The states at the Fermi level are averaged over about 0.1 eV.", "The formation energy is relative to fcc Cu, bcc Mo and orthorhombic S₈.", "Our list of phases has no other structure of this formula, so none was compared.", "r²SCAN can give a metal moments that are too large, or that the real one lacks, and can choose the wrong order."], "caution": "Some of these results are doubtful; see the notes after them.", "values": {"formation_energy_eV_per_atom": -0.45, "energy_above_hull_meV_per_atom": 83, "cohesive_energy_eV_per_atom": 4.09, "band_gap_eV": 0.0, "states_at_fermi_level_per_eV_per_atom": 0.67, "unenhanced_sommerfeld_coefficient_mJ_per_K2_per_mol_of_atoms": 1.59, "density_g_per_cm3": 4.25, "volume_Å3_per_atom": 20.25, "magnetic_order": "ferromagnetic", "kind_of_order_is_decided_in_this_method": true, "net_moment_μB_per_formula_unit": 1.0, "dimensions_of_bonding": 3, "is_polar": false, "nearest_neighbours_Å": {"Mo–S": 2.28, "Cu–S": 2.34}, "neighbours": {"Cu": "4 S at 2.34 Å and 2 Mo at 2.73 Å [CuS₄ tetrahedron]", "Mo": "4 S at 2.28 Å and 6 Cu at 2.73 Å [MoS₄ tetrahedron]", "S": "1 Mo at 2.28 Å and 3 Cu at 2.34 Å"}, "shortest_distances_of_other_pairs_Å": {"Cu–Cu": 3.86}, "lowest_mixture_of_other_formulas": [{"formula": "Cu3S2", "space_group": "P-42_1m", "share_of_atoms": 0.625, "formation_energy_eV_per_atom": -0.267, "structure_is_by_analogy": true}, {"formula": "MoS2", "space_group": "P6_3/mmc", "share_of_atoms": 0.375, "formation_energy_eV_per_atom": -0.977, "structure_is_from": "the Materials Project"}], "energy_above_that_mixture_meV_per_atom": 83}, "structure": {"cell": {"a": 5.452}, "sites": [["Cu", "3c", 0, 0.5, 0.5], ["Mo", "1b", 0.5, 0.5, 0.5], ["S", "4e", 0.2584, 0.2584, 0.2584]], "relaxed_in": "r²SCAN", "before_relaxation": {"source": "a calculated one, made by putting other elements into a structure from the Materials Project or the Crystallography Open Database and relaxing it with the learned potential PET-OMat", "space_group": "P-43m", "cell": {"a": 5.412}, "sites": [["Cu", "3c", 0, 0.5, 0.5], ["Mo", "1b", 0.5, 0.5, 0.5], ["S", "4e", 0.2545, 0.2545, 0.2545]]}}, "notes_on_the_results": {"notes": ["Through its 4 S, Cu shares edges with 2 Mo, and corners with 8 Cu (Cu–S–Cu 111°). Through its 4 S, Mo shares edges with 6 Cu.", "The Mo ions lie on a symmetry axis and, by a rough count from the net moment, may have their d level partly filled. Uniform strains that split it led to no clearly lower state, but no run started from a Jahn–Teller distortion that alternates from ion to ion. So r²SCAN could have missed a gap that needs such a distortion, or an order of the orbitals or charges."]}, "run_times": {"relaxation_and_ground_state": ["r²SCAN single point, 14 runs: from 6 s (8 atoms, 5×5×5 k-mesh, spin-polarised, light settings) to 47 s (16 atoms, 128 k-points, spin-polarised, light settings) on 4 vCPUs (AMD EPYC), summing to 4.0 min.", "r²SCAN single point, 3 runs (spin-polarised): from 43 s (16 atoms, 512 k-points) to 3.2 min (32 atoms, 256 k-points) on 16 vCPUs (AMD EPYC), summing to 5.0 min.", "r²SCAN relaxation (8 atoms, 256 k-points, spin-polarised, 5 steps): 17 s on 4 vCPUs (AMD EPYC).", "r²SCAN relaxation, 3 runs (spin-polarised): from 21 s (8 atoms, 256 k-points, 7 steps) to 2.3 min (32 atoms, 64 k-points, 5 steps) on 16 vCPUs (AMD EPYC), summing to 3.3 min.", "r²SCAN single point with band energies, 2 runs (8 atoms, 1,024 k-points, spin-polarised): 14 s (bands at 27 k-points) and 18 s (bands at 68 k-points) on 16 vCPUs (AMD EPYC).", "r²SCAN single point with band energies (8 atoms, 1,024 k-points, bands at 14 k-points, spin-polarised): 34 s on 4 vCPUs (AMD EPYC).", "Together these used 2.7 vCPU-hours."]}}